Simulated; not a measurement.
{"formula": "Ag2RhBr6", "space_group": "P-31m", "property": "a calculation that gave no result", "of": {"calculation": "the spins' linear response", "settings": {"transition": "Curie", "functional": "r2SCAN"}}, "method": {"name": "the spins' linear response, for the crystal as relaxed in r²SCAN+rVV10", "program": "dft"}, "notes": ["The remaining notes are on the crystal's structure and ground state.", "Without a U, r²SCAN+rVV10 can turn an insulating oxide or halide with moments into a metal.", "r²SCAN+rVV10 can give a metal moments that are too large, or that the real one lacks, and can choose the wrong order."], "caution": "The crystal's structure or ground state is in some doubt; see the notes after the results.", "structure": {"cell": {"a": 6.761, "c": 6.028}, "sites": [["Ag", "2c", "1/3", "2/3", 0], ["Rh", "1a", 0, 0, 0], ["Br", "6k", 0.2984, 0, 0.2417]], "relaxed_in": "r²SCAN+rVV10", "starting_structure": "a calculated one, made by putting other elements into a structure from the Materials Project or the Crystallography Open Database and relaxing it with the learned potential PET-OMat"}, "ground_state": {"method": "r²SCAN+rVV10", "program": "dft", "energy_above_hull_meV_per_atom": 26, "magnetic_order": "ferromagnetic", "kind_of_order_is_decided_in_this_method": false}, "notes_on_the_results": {"notes": ["The calculation in r²SCAN gave no ordering temperature. On the response's finer mesh some of its spins lose over half of their moment, which makes it another magnetic state, so there are no values.", "The remaining notes are on the crystal's structure and ground state.", "The magnetic order is undecided, since the lowest states are too close to rank with confidence."]}, "run_times": {"this_calculation": ["r²SCAN single point (9 atoms, 80 k-points, spin-polarised, light settings): 6 s on 4 vCPUs (AMD EPYC).", "r²SCAN single point with exchange couplings (9 atoms, 8×8×8 k-mesh, spin-polarised): 53 min on 16 vCPUs (Intel Xeon).", "Together these used 14 vCPU-hours."]}}